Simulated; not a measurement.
{"formula": "Ba2H3I", "space_group": "P-3m1", "property": "Bader charges", "method": {"name": "r²SCAN, with Bader's analysis of the density", "program": "our DFT code", "known_error": "In our tests on over 100 crystals, our DFT code's and VASP's mean charges of an element differed by 0.01 e in the median, and by about 0.3 e at most, in perchlorates, where our DFT code's match a calculation with all the electrons."}, "notes": ["A Bader charge is not an oxidation state: in a salt it's usually smaller, and in an alloy it also counts how the atoms share the space.", "Our own script averages the atoms' charges, and gives any maximum of the density on a bond between two like atoms of a non-metal or metalloid to those atoms.", "The values leave out spin–orbit coupling.", "The remaining notes are on the crystal's structure and ground state.", "The gap in r²SCAN is typically 20 to 30% too narrow, by our tests."], "structure": {"cell": {"a": 4.511, "c": 8.094}, "sites": [["Ba", "2d", "1/3", "2/3", 0.184], ["H", "1a", 0, 0, 0], ["H", "2d", "1/3", "2/3", 0.8564], ["I", "1b", 0, 0, 0.5]], "relaxed_in": "r²SCAN", "starting_structure": "a calculated one from the Materials Project"}, "values": {"mean_charges_e": {"Ba": 1.45, "H": -0.71, "I": -0.77}, "mean_basin_volumes_Å3": {"Ba": 27.2, "H": 12.8, "I": 49.7}}, "ground_state": {"method": "r²SCAN", "program": "our DFT code", "energy_above_hull_meV_per_atom": 0, "magnetic_order": "none"}, "run_times": {"this_property": ["Our DFT code, r²SCAN single point with Bader charges (6 atoms, 320 k-points): 5 s on 4 vCPUs (AMD EPYC)."]}}